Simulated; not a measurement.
{"formula": "Ba6Rh2PBr3", "space_group": "C2/m", "property": "effective masses", "method": {"name": "r²SCAN+rVV10 without spin–orbit coupling or phonons, as the bare bands' conductivity masses, averaged over each edge's carriers at 300 K", "program": "The DFT code and BoltzTraP2 26.3.1", "known_error": "We have no test on the edges of a gap that may lie between d levels, whose masses depend strongly on the functional."}, "notes": ["A carrier's mass is the harmonic mean over directions.", "The distance to the next band is the least at one k-point, among the states within 0.1 eV of the edge.", "Coordinates of k are in the reciprocal axes of the conventional cell.", "The remaining notes are on the crystal's structure and ground state.", "In our tests on compounds of Rh, Ir, Pd, Pt or Au with oxygen or a halogen, the gap in r²SCAN+rVV10 was typically 30 to 50% narrower than HSE06's, which may itself be too wide."], "values": {"electron_mass_mₑ": 1.4, "electron_masses_by_direction_mₑ": {"at 10° from [101]": 0.76, "along b": 2.2, "at 13° from [10−1]": 2.5}, "electron_density_of_states_mass_mₑ": 1.7, "effective_density_of_conduction_states_at_300_K_per_cm3": 5.6e+19, "conduction_bottom_at": "zone-boundary point k = (0, 0, 0.5)", "distance_to_the_next_conduction_band_eV": 0.43, "hole_mass_mₑ": 3.0, "hole_masses_by_direction_mₑ": {"at 4° from a": 1.9, "along b": 2.3, "at 4° from the normal to the ab plane": 21}, "hole_density_of_states_mass_mₑ": 4.3, "effective_density_of_valence_states_at_300_K_per_cm3": 2.2e+20, "valence_top_at": "near k = (0.09, 0, −0.29)", "distance_to_the_next_valence_band_eV": 0.31}, "structure": {"cell": {"a": 7.876, "b": 13.642, "c": 8.264, "beta": 108.54}, "sites": [["Ba", "4i", 0.2705, 0, 0.7909], ["Ba", "8j", 0.2398, 0.1701, 0.2092], ["Rh", "4g", 0, 0.3331, 0], ["P", "2a", 0, 0, 0], ["Br", "2d", 0, 0.5, 0.5], ["Br", "4h", 0, 0.1651, 0.5]], "relaxed_in": "r²SCAN+rVV10", "starting_structure": "a calculated one from the Alexandria database"}, "ground_state": {"method": "r²SCAN+rVV10", "program": "dft", "energy_above_hull_meV_per_atom": 0, "magnetic_order": "none"}, "run_times": {"this_property": ["r²SCAN+rVV10 single point with band energies, 5 runs (12 atoms, 3×3×3 k-mesh): from 14 s (bands at 46 k-points) to 31 s (bands at 320 k-points) on 16 vCPUs, summing to 1.8 min.", "r²SCAN+rVV10 single point with band energies (12 atoms, 3×3×3 k-mesh, bands at 1 k-point): 9 s on 4 vCPUs (Intel Xeon).", "BoltzTraP2, band interpolation and Boltzmann transport (12 atoms, 7 bands, 523 irreducible k-points): 5 s on 4 vCPUs (AMD EPYC).", "Together these used 29 vCPU-minutes."]}}